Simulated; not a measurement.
{"formula": "Mg3Ni2Ga9", "space_group": "Immm", "property": "Bader charges", "method": {"name": "r²SCAN, with Bader's analysis of the density", "program": "our DFT code", "known_error": "In our tests on over 100 crystals, our DFT code's and VASP's mean charges of an element differed by 0.01 e in the median, and by about 0.3 e at most, in perchlorates, where our DFT code's match a calculation with all the electrons."}, "notes": ["Sites are numbered by element in the order of the structure's list, and are given only where an element's atoms differ by 0.05 e or more.", "A Bader charge is not an oxidation state: in a salt it's usually smaller, and in an alloy it also counts how the atoms share the space.", "Our own script averages the atoms' charges, and gives any maximum of the density on a bond between two like atoms of a non-metal or metalloid to those atoms.", "Electrons between the atoms, as in an electride, count as an atom's unless the density has a maximum there."], "values": {"mean_charges_e": {"Mg": 1.6, "Ni": -0.56, "Ga": -0.41}, "charges_of_unlike_sites_e": {"Ga1": -0.21, "Ga2": -0.27, "Ga3": -0.6}, "mean_basin_volumes_Å3": {"Mg": 6.5, "Ni": 15.3, "Ga": 19.5}}, "structure": {"cell": {"a": 4.011, "b": 9.683, "c": 11.597}, "sites": [["Mg", "2a", 0, 0, 0], ["Mg", "4i", 0, 0, 0.305], ["Ni", "4h", 0, 0.1696, 0.5], ["Ga", "2d", 0.5, 0, 0.5], ["Ga", "8l", 0, 0.2894, 0.1347], ["Ga", "8l", 0, 0.3685, 0.3541]], "relaxed_in": "r²SCAN", "starting_structure": "a calculated one from the Alexandria database"}, "ground_state": {"method": "r²SCAN", "program": "our DFT code", "energy_above_hull_meV_per_atom": 54, "magnetic_order": "none"}, "run_times": {"this_property": ["Our DFT code, r²SCAN single point with Bader charges (14 atoms, 375 k-points): 20 s on 16 vCPUs (Intel Xeon)."]}}